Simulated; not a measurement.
{"formula": "MgHg3Te4", "space_group": "I-42m", "property": "electric field gradients and quadrupole couplings", "method": {"name": "r²SCAN+rVV10", "program": "dft", "known_error": "These runs use's own PAW data, which differ from the ground state's."}, "notes": ["The gradients are for atoms at rest. Vzz is the tensor's principal value of largest size. A coupling is the size of eQVzz/h, for the isotope's tabulated quadrupole moment Q (Stone, IAEA, INDC(NDS)-0833, 2021). A site's number counts its element's sites in the structure's order.", "Spin–orbit coupling is left out, which can move the gradients at and beside Hg and Te. In our tests it moved some heavy elements' by next to nothing, and Bi's in Bi₂Se₃ by over half.", "The remaining notes are on the crystal's structure and ground state.", "The ground state's two gaps alone don't show whether spin–orbit coupling has inverted the bands.", "With spin–orbit coupling a gap in r²SCAN+rVV10 is usually too narrow, unless the bands are inverted, so it needn't be nearer the real one than the gap without."], "caution": "The crystal's structure or ground state is in some doubt; see the notes after the results.", "values": {"sites": {"Mg": {"Vzz_1e21_V_per_m2": 0.0}, "Hg1": {"Vzz_1e21_V_per_m2": 1.15, "asymmetry": 0.0, "Vzz_axis": "along c", "isotope": "201Hg", "quadrupole_coupling_size_MHz": 10.8, "highest_NQR_line_MHz": 5.38}, "Hg2": {"Vzz_1e21_V_per_m2": -0.61, "asymmetry": 0.0, "Vzz_axis": "along c", "isotope": "201Hg", "quadrupole_coupling_size_MHz": 5.74, "highest_NQR_line_MHz": 2.87}, "Te": {"Vzz_1e21_V_per_m2": -17.2, "asymmetry": 0.01}}}, "structure": {"cell": {"a": 6.502, "c": 13.008}, "sites": [["Mg", "2a", 0, 0, 0], ["Hg", "2b", 0, 0, 0.5], ["Hg", "4d", 0, 0.5, 0.25], ["Te", "8i", 0.2471, 0.2471, 0.1236]], "relaxed_in": "r²SCAN+rVV10", "starting_structure": "a calculated one from the Alexandria database"}, "ground_state": {"method": "r²SCAN+rVV10", "program": "dft", "energy_above_hull_meV_per_atom": 13, "magnetic_order": "none"}, "notes_on_the_results": {"notes": ["At Mg, Vzz is under 0.005 in size, and is counted as zero.", "We haven't compared a gradient at Hg1 and Hg2 with measurement, so the known error doesn't cover it.", "The remaining notes are on the crystal's structure and ground state.", "In r²SCAN+rVV10, a gap as narrow as this crystal's is often half the real one, or less."]}, "run_times": {"this_property": ["r²SCAN+rVV10 single point with electric field gradients (8 atoms, 147 k-points): 9 s on 4 vCPUs (Intel Xeon)."]}}